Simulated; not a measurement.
{"series": "Guests put into the same voids of amorphous W₅₀Si₂₀N₃₀, in which only the guest changes", "guest": "W", "host": "amorphous W₅₀Si₂₀N₃₀", "what": "One extra W atom, put in turn into each cell's roomiest void and the roomiest that lies 4.5 Å or more from that, and the lowest way that was found out of the place in which it comes to rest. That can be the site of a host atom, which it has pushed away. These are single hops, often uphill or with neighbours moving too, and not a path across the film.", "method": "Plane-wave PAW DFT in our DFT code, in neutral cells at the host's own lattice, with a Gaussian smearing of 0.1 eV and no vibrational terms. r²SCAN relaxed the atoms to about 0.025 eV/Å, and ran climbing-image elastic bands to 0.06, at the one k-point (¼, ¼, ¼) and without the program's default test that a top has only one unstable direction. Its energies are single points with a search for lower electronic states, on a shifted 2×2×2 mesh, with a smooth cutoff centred on 510 eV, and are extrapolated to no smearing. PBEsol and RPBE have the same structures, scaled to the host's volume in that functional, with no relaxation or search of their own, so a very low barrier can come out negative. They start from r²SCAN's state, or for a foreign guest from V to Ni afresh, with a moment on it.", "search": "The learned potential PET-MAD-S 1.6 let the guest fall, up to six times, to any lower state that it found within 2 Å or behind a barrier under 0.3 eV. It then pulled it in up to 16 directions until it rested in a well 2 Å or more away, and relaxed up to six of those paths. r²SCAN ran up to four of the lowest. From r²SCAN's start, another learned potential then made bands to up to 32 points around the guest, and r²SCAN ran up to three of the lowest. Where r²SCAN met a lower start, both searches proposed again from there, for up to six rounds in all. r²SCAN's lowest band from the last start that moves the guest 1.8 Å or more is given, with any that ends in a well preferred.", "definitions": "The solution energy is the cell's with the guest, less the host's and that of an atom of the guest's element. Where the host relaxed to a lower state once the guest was taken out, that state is the reference (host_settled_by_eV). The barrier is the path's top over its start, and the top over the element is the sum of those two. Any settling of the glass along the path counts in its top and end. Where the guest's resting place includes the chief moves of a still lower state, which the same cell reached once a guest was taken out in another run, that one is the reference (host_settled_in_another_run_by_eV). An element's reference is its crystal, relaxed in each functional: body-centred cubic W. A rate is (kT/h) exp(−barrier/kT), with that prefactor assumed, for a guest that is already at the start. It ignores the hop back, and so is no rate of diffusion. Neighbours lie within 0.45 Å of the sum of the two covalent radii. Charges and volumes are Bader's, and are null where the program warned of unstable basins at or beside the guest, and for Be, whose charges proved erratic. Moments are Hirshfeld's, and in a host that is otherwise no magnet a small one on the cell alone may be an artefact. atoms_near lists those within 3.6 Å of the guest, by their x, y and z from it in Å. band is at the one k-point, and gives each image's distance of the guest from its start in Å, and its energy in eV. Of the other bands, an unfinished one was usually stopped as too high, so its top is no saddle, and one to no well ends under 0.05 eV below its top. band's_warnings are the program's own codes. estimated_change_at_a_relaxed_volume_eV comes from the pressures and the bulk modulus, and isn't included in any value.", "lab_check": "This missed its check. It rests on three loose measurements of Cu's activation energy, with a mark of 25% on average. The last probably includes the energy of solution, and our mean top over the element is 58% under it. We found no value that we could use for amorphous Ta–N, Ta–Si–N, Ti–Si–N, W–N or a carbide. In 32 scored cases in metallic glasses the same barrier was on average 53% off, and too low in all. So these single hops' barriers and rates shouldn't be taken for those of long-range diffusion. No solution energy was checked.", "known_errors": "Sites differ, so in nitrides and carbides a case's mean solution energy has a standard error of about 0.24 eV (34% of its typical size), and its mean barrier one of 0.23 eV (18%). In other hosts those are 0.16 eV (26%) and 0.18 eV (16%). A missed path leaves a barrier too high, and a missed site leaves a solution energy too high and usually its barrier too low. A settling of the glass that no run exposed counts as binding, and leaves a solution energy too low. The later rounds of the search lowered the first round's top by over 0.1 eV in 161 of 791 voids. In 5% of hops the motion across the top is chiefly the host's, so the barrier of the guest's own step may differ. In 15 cases, a search twice as hard from another seed moved 90 solution energies by a mean of 0.24 eV (31% of their mean size): 22 down and 14 up by over 0.1 eV, and at worst by 2.0. It moved 88 barriers by a mean of 0.29 eV (22% of their mean size): 22 down and 24 up by over 0.1 eV, and at worst by 2.5. It moved those 15 cases' mean barriers by a mean of 0.16 eV (12% of their mean size). Going from the one k-point to the mesh moved 1309 barriers of voids and vacancies by a mean of 0.05 eV (5% of their mean size), and a 3×3×3 mesh then moved 16 voids' barriers by a mean of 0.02 eV (1% of their mean size). VASP's r²SCAN, on the same structures, differed from 23 barriers by a mean of 0.005 eV (0.5% of their mean size). The test of a top's order left 13 voids' barriers unchanged, 12 of them in metallic glasses. Three more, in trial cells of nitrides, gave no comparison, as the repeat found a lower start. No larger cell was tried.", "note": "These cells have only 0.4 to 0.9 N beside each Si, against 2.2 to 3.2 in our W–Si–N glasses with more N. So fast a quench may leave too few Si–N bonds, and the effect on these values is untested.", "the_host": {"cells": "3 periodic cells with no surface, chosen from four or five for a low energy and no strong Bragg peak, though so small a cell can be partly ordered or demixed. Learned potentials quenched them from the melt (NEP89, under 1 GPa, at about 8 and 30 K/ps; PET-MAD-S 1.6 at about 200 K/ps), with springs to keep hot anions from pairing. The learned PET-MAD-S 1.6 annealed each briefly and kept whichever of 340 or more local disturbances, swaps of unlike atoms among them, lowered it, and r²SCAN relaxed it to about zero stress. Such a glass can still settle further, and a deposited film can be more porous, less pure or crystalline.", "atoms_in_a_cell": {"N": 33, "Si": 22, "W": 55}, "in_r²SCAN_without_spin": {"density_g_cm3": 13.04, "one_cell's_rough_bulk_modulus_GPa": 250, "states_at_the_Fermi_level_per_eV_and_atom": 0.35, "mean_Bader_charges_e": {"Si": 0.22, "W": 0.87}}}, "over_the_voids": {"solution_energy_eV": {"count": 6, "mean": {"r²SCAN": 0.73, "PBEsol": 0.4, "RPBE": 0.71}, "r²SCAN's_range": [0.09], "r²SCAN's_standard_error": 0.25, "methods'_agreement_beyond_0.05_eV": {"on_each_member's_sign": {"agree": 4, "disagree": 1, "too_close_to_tell": 1}, "on_each_pair's_order": {"agree": 14, "disagree": 1}}}, "barrier_eV": {"count": 6, "mean": {"r²SCAN": 1.74, "PBEsol": 1.76, "RPBE": 1.63}, "r²SCAN's_standard_error": 0.12, "methods'_agreement_beyond_0.05_eV": {"on_each_member's_sign": {"agree": 6, "disagree": 0}, "on_each_pair's_order": {"agree": 11, "disagree": 2, "too_close_to_tell": 2}}}, "top_over_the_element_eV": {"count": 6, "mean": {"r²SCAN": 2.47, "PBEsol": 2.17, "RPBE": 2.35}, "r²SCAN's_range": [1.67, 3.1], "r²SCAN's_standard_error": 0.23, "methods'_agreement_beyond_0.05_eV": {"on_each_member's_sign": {"agree": 6, "disagree": 0}, "on_each_pair's_order": {"agree": 13, "disagree": 2}}}}, "voids": [{"cell": 1, "solution_energy_eV": {"r²SCAN": 0.38, "PBEsol": 0.2, "RPBE": 0.39}, "barrier_eV": {"PBEsol": 2.4, "RPBE": 2.04}, "top_over_the_element_eV": {"PBEsol": 2.6, "RPBE": 2.44}, "end_over_start_eV": {"PBEsol": 1.71, "RPBE": 1.43}, "log10_of_the_hop's_rate_per_s": {"100 °C": {"r²SCAN": -16.5, "PBEsol": -19.6, "RPBE": -14.7, "spread": 4.9}, "400 °C": {"r²SCAN": -3.2, "PBEsol": -4.8, "RPBE": -2.2, "spread": 2.6}}, "in_r²SCAN": {"start's_distance_from_the_void_Å": 0.2, "at_the_start": {"neighbours": {"N": {"count": 3, "shortest_Å": 2.09, "mean_Å": 2.17}, "Si": {"count": 3, "shortest_Å": 2.65, "mean_Å": 2.69}, "W": {"count": 8, "shortest_Å": 2.62, "mean_Å": 2.9}}, "charge_e": 0.83, "volume_Å³": 13.3, "moment_μB": 0.0, "atoms_near": "N -0.17 -2.04 -0.39; N 0.10 -0.59 2.11; N 2.19 -0.35 0.23; W -1.91 0.47 -1.73; Si 0.54 1.59 -2.05; Si -0.21 2.39 1.15; W 2.06 1.69 -0.12; W 1.25 -2.04 1.20; Si -2.55 0.77 0.68; W -2.15 -1.87 0.12; W -0.26 -1.57 -2.43; W 2.22 -0.99 -1.74; W 1.38 0.88 2.60; W -1.67 -0.15 2.96"}, "host_atoms_displaced_over_1_Å_at_the_start": {}, "rise_in_the_cell's_pressure_on_insertion_GPa": 2.42, "estimated_change_at_a_relaxed_volume_eV": {"solution_energy": -0.09, "barrier": -0.11}, "at_the_top": {"neighbours": {"Si": {"count": 4, "shortest_Å": 2.6, "mean_Å": 2.83}, "W": {"count": 9, "shortest_Å": 2.58, "mean_Å": 3.02}}, "charge_e": 0.37, "volume_Å³": 16.4, "moment_μB": 0.0}, "moving_most_across_the_top": "W, 2.6 Å from the guest", "at_the_end": {"neighbours": {"N": {"count": 1, "shortest_Å": 2.13, "mean_Å": 2.13}, "Si": {"count": 4, "shortest_Å": 2.43, "mean_Å": 2.6}, "W": {"count": 7, "shortest_Å": 2.72, "mean_Å": 2.85}}, "charge_e": 0.37, "volume_Å³": 14.7, "moment_μB": 0.0}, "jump_Å": 3.59, "neighbours_left_behind": 11, "other_atoms_that_moved_over_1_Å": ["W 2.3"], "band": [[0.0, 0.0], [0.7, 0.88], [0.8, 0.64], [1.3, 0.16], [1.4, 0.37], [1.7, 0.39], [2.0, 1.84], [2.4, 2.34], [2.7, 2.03], [3.1, 1.9], [3.6, 1.54]], "other_bands'_tops_eV": ["2.48", "2.53 (unfinished)", "2.65 (unfinished)", "2.81 (unfinished)", "2.49 (unfinished)"], "proposed_paths_that_gave_no_band": 1, "moved_with_spin": false, "rise_in_the_cell's_pressure_from_start_to_top_GPa": 1.14}}, {"cell": 1, "solution_energy_eV": {"r²SCAN": 0.09, "PBEsol": 0.01, "RPBE": 0.33}, "barrier_eV": {"r²SCAN": 1.86, "PBEsol": 1.4, "RPBE": 1.4}, "top_over_the_element_eV": {"r²SCAN": 1.96, "PBEsol": 1.4, "RPBE": 1.74}, "end_over_start_eV": {"PBEsol": 1.04, "RPBE": 1.19}, "log10_of_the_hop's_rate_per_s": {"100 °C": {"r²SCAN": -12.3, "PBEsol": -6.0, "RPBE": -6.1, "spread": 6.3}, "400 °C": {"r²SCAN": -0.8, "PBEsol": 2.7, "RPBE": 2.6, "spread": 3.5}}, "host_settled_in_another_run_by_eV": {"r²SCAN": 1.07}, "in_r²SCAN": {"start's_distance_from_the_void_Å": 0.8, "at_the_start": {"neighbours": {"N": {"count": 3, "shortest_Å": 1.99, "mean_Å": 2.06}, "Si": {"count": 2, "shortest_Å": 2.55, "mean_Å": 2.59}, "W": {"count": 8, "shortest_Å": 2.66, "mean_Å": 3.02}}, "charge_e": 1.13, "volume_Å³": 13.4, "moment_μB": 0.0}, "host_atoms_displaced_over_1_Å_at_the_start": {"N": 1, "W": 2}, "rise_in_the_cell's_pressure_on_insertion_GPa": 1.43, "estimated_change_at_a_relaxed_volume_eV": {"solution_energy": -0.03, "barrier": -0.04}, "at_the_top": {"neighbours": {"N": {"count": 2, "shortest_Å": 2.03, "mean_Å": 2.04}, "Si": {"count": 1, "shortest_Å": 2.44, "mean_Å": 2.44}, "W": {"count": 8, "shortest_Å": 2.54, "mean_Å": 2.91}}, "charge_e": 0.72, "volume_Å³": 14.9, "moment_μB": 0.0, "atoms_near": "N 1.12 0.92 -1.42; N -0.12 -1.39 -1.50; Si -1.21 1.85 1.03; W 1.26 -0.92 2.00; W -2.27 -1.44 -0.02; W 2.49 1.09 0.08; W 0.52 -2.76 0.03; W 0.24 2.71 -0.85; W 1.77 -0.95 -2.11; W 1.06 2.14 2.24; N -1.22 2.20 -2.25; Si -0.49 0.35 3.33; W 3.15 -1.45 0.22; N 0.31 -2.64 2.27; Si -2.51 -0.77 -2.45"}, "moving_most_across_the_top": "N, 2.0 Å from the guest", "at_the_end": {"neighbours": {"N": {"count": 2, "shortest_Å": 2.06, "mean_Å": 2.07}, "Si": {"count": 2, "shortest_Å": 2.43, "mean_Å": 2.76}, "W": {"count": 8, "shortest_Å": 2.52, "mean_Å": 2.89}}, "charge_e": 0.7, "volume_Å³": 14.9, "moment_μB": 0.0}, "jump_Å": 2.54, "neighbours_left_behind": 8, "other_atoms_that_moved_over_1_Å": ["W 1.1", "W 1.1"], "band": [[0.0, 0.0], [0.0, 0.18], [0.5, 1.12], [0.9, 1.26], [1.0, 1.11], [1.0, 1.0], [1.0, 0.67], [1.4, 1.18], [2.0, 1.58], [2.4, 1.9], [2.5, 1.78]], "other_bands'_tops_eV": ["2.20", "2.65", "2.28 (unfinished)", "2.77 (unfinished)", "2.81 (unfinished)", "3.04 (unfinished)"], "moved_with_spin": false, "rise_in_the_cell's_pressure_from_start_to_top_GPa": 0.66}}, {"cell": 2, "solution_energy_eV": {"r²SCAN": 0.21, "PBEsol": -0.13, "RPBE": 0.2}, "barrier_eV": {"PBEsol": 1.4, "RPBE": 1.38}, "top_over_the_element_eV": {"r²SCAN": 1.67, "PBEsol": 1.27, "RPBE": 1.58}, "end_over_start_eV": {"r²SCAN": 0.7, "PBEsol": 0.73, "RPBE": 0.75}, "log10_of_the_hop's_rate_per_s": {"100 °C": {"r²SCAN": -6.8, "PBEsol": -6.0, "RPBE": -5.7, "spread": 1.1}, "400 °C": {"r²SCAN": 2.2, "PBEsol": 2.7, "RPBE": 2.8, "spread": 0.6}}, "in_r²SCAN": {"start's_distance_from_the_void_Å": 2.7, "at_the_start": {"neighbours": {"N": {"count": 2, "shortest_Å": 2.1, "mean_Å": 2.1}, "Si": {"count": 3, "shortest_Å": 2.47, "mean_Å": 2.58}, "W": {"count": 7, "shortest_Å": 2.74, "mean_Å": 2.82}}, "charge_e": 0.46, "volume_Å³": 15.1, "moment_μB": 0.0}, "host_atoms_displaced_over_1_Å_at_the_start": {}, "rise_in_the_cell's_pressure_on_insertion_GPa": 1.24, "estimated_change_at_a_relaxed_volume_eV": {"solution_energy": -0.03, "barrier": 0.01}, "at_the_top": {"neighbours": {"N": {"count": 2, "shortest_Å": 2.17, "mean_Å": 2.23}, "Si": {"count": 3, "shortest_Å": 2.44, "mean_Å": 2.57}, "W": {"count": 8, "shortest_Å": 2.67, "mean_Å": 3.15}}, "charge_e": 0.59, "volume_Å³": 16.1, "moment_μB": 0.0, "atoms_near": "N 1.87 1.10 -0.09; N 0.43 -2.25 -0.03; Si -1.94 1.02 1.08; Si -0.08 -0.08 2.52; W 1.54 0.56 -2.11; Si -0.30 2.19 -1.61; W 1.31 1.84 1.69; W -1.59 -2.34 0.27; W 0.83 -1.95 -2.04; N -1.25 -2.27 -1.86; W 0.37 -2.69 2.09; W 3.45 -0.09 0.20; W 2.48 -2.48 0.08; N 0.38 -0.51 -3.47; W -2.76 1.91 -1.15"}, "moving_most_across_the_top": "the guest", "at_the_end": {"neighbours": {"N": {"count": 2, "shortest_Å": 2.17, "mean_Å": 2.23}, "Si": {"count": 2, "shortest_Å": 2.52, "mean_Å": 2.57}, "W": {"count": 7, "shortest_Å": 2.68, "mean_Å": 2.84}}, "charge_e": 0.45, "volume_Å³": 15.7, "moment_μB": 0.0}, "jump_Å": 2.33, "neighbours_left_behind": 8, "other_atoms_that_moved_over_1_Å": [], "band": [[0.0, 0.0], [0.4, 0.5], [1.0, 1.45], [1.4, 0.92], [1.7, 0.33], [1.9, 0.12], [2.0, 0.48], [2.1, 0.37], [2.2, 0.5], [2.3, 0.57]], "band's_warnings": ["neb_end_point"], "other_bands'_tops_eV": ["1.45", "2.14 (unfinished)", "2.17 (unfinished)", "2.17 (unfinished)"], "moved_with_spin": false, "rise_in_the_cell's_pressure_from_start_to_top_GPa": -0.36}}, {"cell": 2, "doubts": ["Some of these results are doubtful; see the notes after them."], "solution_energy_eV": {"r²SCAN": 0.76, "PBEsol": 0.31, "RPBE": 0.78}, "barrier_eV": {"r²SCAN": 1.77, "PBEsol": 2.09, "RPBE": 1.81}, "top_over_the_element_eV": {"r²SCAN": 2.53, "PBEsol": 2.4, "RPBE": 2.59}, "end_over_start_eV": {"r²SCAN": 1.59, "PBEsol": 1.73, "RPBE": 1.65}, "log10_of_the_hop's_rate_per_s": {"100 °C": {"r²SCAN": -10.9, "PBEsol": -15.4, "RPBE": -11.5, "spread": 4.5}, "400 °C": {"r²SCAN": -0.1, "PBEsol": -2.5, "RPBE": -0.4, "spread": 2.4}}, "host_settled_by_eV": {"r²SCAN": 0.3}, "in_r²SCAN": {"start's_distance_from_the_void_Å": 1.7, "at_the_start": {"neighbours": {"N": {"count": 3, "shortest_Å": 1.95, "mean_Å": 2.04}, "Si": {"count": 1, "shortest_Å": 2.46, "mean_Å": 2.46}, "W": {"count": 7, "shortest_Å": 2.64, "mean_Å": 2.87}}, "charge_e": 0.96, "volume_Å³": 14.2, "moment_μB": 0.0, "atoms_near": "N 0.99 1.60 0.51; N -1.96 -0.56 -0.42; N -0.38 -0.68 1.95; Si 0.87 -1.98 -1.19; W -1.08 -0.63 -2.33; W 1.41 -1.77 1.48; W -2.24 0.35 1.48; W 1.15 1.94 -1.68; W 0.47 1.07 2.62; W 2.84 0.65 0.25; N -2.76 1.95 0.45; W 2.47 -0.44 -2.37; N 0.10 -3.26 1.34"}, "host_atoms_displaced_over_1_Å_at_the_start": {"N": 1, "Si": 1, "W": 1}, "rise_in_the_cell's_pressure_on_insertion_GPa": 1.42, "estimated_change_at_a_relaxed_volume_eV": {"solution_energy": -0.06, "barrier": -0.03}, "at_the_top": {"neighbours": {"N": {"count": 4, "shortest_Å": 2.04, "mean_Å": 2.1}, "Si": {"count": 1, "shortest_Å": 2.35, "mean_Å": 2.35}, "W": {"count": 6, "shortest_Å": 2.56, "mean_Å": 2.81}}, "charge_e": 1.16, "volume_Å³": 12.7, "moment_μB": 0.0}, "moving_most_across_the_top": "Si, 2.3 Å from the guest", "at_the_end": {"neighbours": {"N": {"count": 5, "shortest_Å": 2.09, "mean_Å": 2.17}, "Si": {"count": 1, "shortest_Å": 2.56, "mean_Å": 2.56}, "W": {"count": 7, "shortest_Å": 2.76, "mean_Å": 2.91}}, "charge_e": 1.51, "volume_Å³": 12.1, "moment_μB": 0.0}, "jump_Å": 2.46, "neighbours_left_behind": 5, "other_atoms_that_moved_over_1_Å": ["N 1.5", "Si 1.3", "W 1.1", "Si 1.0", "Si 1.0", "W 1.0"], "band": [[0.0, 0.0], [0.8, 0.96], [1.4, 1.26], [1.8, 1.34], [1.8, 1.44], [1.9], [1.9, 1.51], [1.9, 1.31], [1.8, 1.12], [2.3, 1.39], [2.5, 1.43]], "band's_warnings": ["neb_end_point"], "other_bands'_tops_eV": ["1.72", "1.77 (unfinished)", "1.78 (unfinished)", "1.92 (unfinished)", "2.21 (unfinished)"], "moved_with_spin": false, "rise_in_the_cell's_pressure_from_start_to_top_GPa": 0.39}, "notes_on_the_results": {"doubts": ["The motion across the top is chiefly that of other atoms, so the barrier of the hopping atom's own step may differ."]}}, {"cell": 3, "barrier_eV": {"PBEsol": 1.32, "RPBE": 1.31}, "end_over_start_eV": {"PBEsol": 0.15, "RPBE": 0.31}, "log10_of_the_hop's_rate_per_s": {"100 °C": {"r²SCAN": -5.5, "PBEsol": -4.9, "RPBE": -4.9, "spread": 0.6}, "400 °C": {"r²SCAN": 3.0, "PBEsol": 3.3, "RPBE": 3.3, "spread": 0.3}}, "in_r²SCAN": {"start's_distance_from_the_void_Å": 1.4, "at_the_start": {"neighbours": {"N": {"count": 4, "shortest_Å": 2.02, "mean_Å": 2.11}, "Si": {"count": 2, "shortest_Å": 2.52, "mean_Å": 2.66}, "W": {"count": 8, "shortest_Å": 2.8, "mean_Å": 3.09}}, "charge_e": 1.25, "volume_Å³": 13.7, "moment_μB": 0.0}, "host_atoms_displaced_over_1_Å_at_the_start": {"N": 1, "W": 2}, "rise_in_the_cell's_pressure_on_insertion_GPa": 2.32, "estimated_change_at_a_relaxed_volume_eV": {"solution_energy": -0.11, "barrier": 0.04}, "at_the_top": {"neighbours": {"N": {"count": 3, "shortest_Å": 1.95, "mean_Å": 2.17}, "Si": {"count": 2, "shortest_Å": 2.47, "mean_Å": 2.64}, "W": {"count": 6, "shortest_Å": 2.48, "mean_Å": 2.92}}, "charge_e": 0.89, "volume_Å³": 14.9, "moment_μB": 0.0}, "moving_most_across_the_top": "the guest", "at_the_end": {"neighbours": {"N": {"count": 3, "shortest_Å": 1.93, "mean_Å": 2.05}, "Si": {"count": 2, "shortest_Å": 2.46, "mean_Å": 2.68}, "W": {"count": 7, "shortest_Å": 2.63, "mean_Å": 2.96}}, "charge_e": 1.17, "volume_Å³": 13.3, "moment_μB": 0.0}, "jump_Å": 2.21, "neighbours_left_behind": 9, "other_atoms_that_moved_over_1_Å": ["W 1.4", "W 1.3", "W 1.0"], "band": [[0.0, 0.0], [0.4, 0.67], [1.1, 1.36], [1.4, 1.43], [1.28], [1.8, 0.95], [2.0, 0.76], [2.2, 0.53], [2.2, 0.29], [2.2, 0.4], [2.2, 0.11]], "other_bands'_tops_eV": ["1.43", "2.39 (unfinished)", "2.48 (unfinished)", "4.18 (unfinished)"], "moved_with_spin": false, "rise_in_the_cell's_pressure_from_start_to_top_GPa": -0.44}}, {"cell": 3, "solution_energy_eV": {"r²SCAN": 1.29, "PBEsol": 0.87, "RPBE": 1.14}, "barrier_eV": {"r²SCAN": 1.82, "PBEsol": 1.96, "RPBE": 1.86}, "top_over_the_element_eV": {"r²SCAN": 3.1, "PBEsol": 2.83, "RPBE": 3.0}, "end_over_start_eV": {"r²SCAN": 0.65, "PBEsol": 0.67, "RPBE": 0.8}, "log10_of_the_hop's_rate_per_s": {"100 °C": {"r²SCAN": -11.6, "PBEsol": -13.5, "RPBE": -12.2, "spread": 1.9}, "400 °C": {"r²SCAN": -0.4, "PBEsol": -1.5, "RPBE": -0.8, "spread": 1.1}}, "in_r²SCAN": {"start's_distance_from_the_void_Å": 0.5, "at_the_start": {"neighbours": {"N": {"count": 2, "shortest_Å": 2.03, "mean_Å": 2.03}, "Si": {"count": 2, "shortest_Å": 2.48, "mean_Å": 2.59}, "W": {"count": 7, "shortest_Å": 2.55, "mean_Å": 2.75}}, "charge_e": 0.62, "volume_Å³": 13.6, "moment_μB": 0.0}, "host_atoms_displaced_over_1_Å_at_the_start": {"N": 1}, "rise_in_the_cell's_pressure_on_insertion_GPa": 2.57, "estimated_change_at_a_relaxed_volume_eV": {"solution_energy": -0.14, "barrier": -0.03}, "at_the_top": {"neighbours": {"N": {"count": 2, "shortest_Å": 2.07, "mean_Å": 2.28}, "Si": {"count": 2, "shortest_Å": 2.34, "mean_Å": 2.62}, "W": {"count": 9, "shortest_Å": 2.59, "mean_Å": 2.98}}, "charge_e": 0.49, "volume_Å³": 15.3, "moment_μB": 0.0}, "moving_most_across_the_top": "the guest", "at_the_end": {"neighbours": {"N": {"count": 1, "shortest_Å": 2.12, "mean_Å": 2.12}, "Si": {"count": 1, "shortest_Å": 2.31, "mean_Å": 2.31}, "W": {"count": 11, "shortest_Å": 2.57, "mean_Å": 2.94}}, "charge_e": 0.18, "volume_Å³": 15.6, "moment_μB": 0.0}, "jump_Å": 2.12, "neighbours_left_behind": 5, "other_atoms_that_moved_over_1_Å": ["Si 1.9"], "band": [[0.0, 0.0], [0.2, 0.28], [0.4, 0.36], [0.5, 0.34], [0.5, 1.07], [0.7, 1.66], [1.1, 1.87], [1.7, 1.51], [2.1, 0.84], [2.1, 0.74], [2.1, 0.68]], "other_bands'_tops_eV": ["2.18 (unfinished)", "2.24 (unfinished)", "2.25 (unfinished)", "2.33 (unfinished)", "2.33 (unfinished)", "2.97 (unfinished)"], "moved_with_spin": false, "rise_in_the_cell's_pressure_from_start_to_top_GPa": 0.26}}], "run_times": ["a search for paths on the learned potential PET-MAD-S 1.6 (111 atoms): 6,382 s on 16 vCPUs (AMD EPYC).", "r²SCAN relaxations and elastic bands in our DFT code, for a guest in a void, 17 runs (111 atoms): 61 to 179 s each on one H100.", "searches for saddles and their ends with a learned potential, and not DFT, 7 runs (111 atoms): 91 to 171 s each on one shared H100.", "searches for lower electronic states, and single points in r²SCAN, PBEsol and RPBE, in our DFT code, 8 runs (110 to 111 atoms): 38 to 106 s each on one H100.", "a search for paths on the learned potential PET-MAD-S 1.6, 4 runs (111 atoms): 1,757 to 2,233 s each on 4 vCPUs (AMD EPYC, Intel Xeon).", "r²SCAN relaxation of an element's crystal in our DFT code (1 atoms): 9 s on 8 vCPUs (AMD EPYC).", "PBEsol relaxation of an element's crystal in our DFT code (1 atoms): 7 s on 8 vCPUs (AMD EPYC).", "RPBE relaxation of an element's crystal in our DFT code (1 atoms): 8 s on 8 vCPUs (AMD EPYC).", "searches for lower electronic states, and single points in r²SCAN, PBEsol and RPBE, in our DFT code, 3 runs (110 atoms): 29 to 40 s each on one H200."]}